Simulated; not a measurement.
{"formula": "Ba7Br2Cl12", "space_group": "P-6", "property": "relaxed structure and formation energy", "method": {"name": "r²SCAN+rVV10", "program": "dft"}, "notes": ["A learned potential took the relaxation's first steps, and DFT finished it. No distortion of lower symmetry was looked for, except any that an order of spins or orbitals brings, so the crystal may be unstable against one.", "The hull is built from a list of measured and predicted phases of these elements, in the same method. Most of those were relaxed by a learned potential and then loosely by DFT, which in a few left the potential's cell as it was.", "A label such as Ba1 counts that element's sites, in the structure's order.", "The formation energy is relative to bcc Ba, solid Br₂ and Cl₂ molecules.", "Our list of phases has no other structure of this formula, so none was compared.", "The gap of a halide in r²SCAN+rVV10 is typically 25 to 35% too narrow, by our tests."], "values": {"formation_energy_eV_per_atom": -2.944, "energy_above_hull_meV_per_atom": 28, "cohesive_energy_eV_per_atom": 4.58, "band_gap_eV": 5.15, "gap_is_direct": true, "least_direct_gap_eV": 5.15, "density_g_per_cm3": 4.06, "volume_Å3_per_atom": 30.15, "magnetic_order": "none", "dimensions_of_bonding": 3, "is_polar": false, "nearest_neighbours_Å": {"Ba–Cl": 3.02, "Ba–Br": 3.73}, "neighbours": {"Ba1": "9 Cl (3 at 3.02 and 6 at 3.36 Å) [BaCl₉ tricapped trigonal prism]", "Ba2": "7 Cl at 3.03 to 3.39 Å and 2 Br at 3.73 Å", "Ba3": "7 Cl at 3.06 to 3.26 Å and 2 Br at 3.73 Å", "Br1 and Br2": "6 Ba at 3.73 Å", "Cl1": "4 Ba (1 at 3.02, 2 at 3.06 and 1 at 3.09 Å)", "Cl2 and Cl3": "4 Ba at 3.03 to 3.16 Å", "Cl4": "5 Ba (1 at 3.26, 2 at 3.36 and 2 at 3.39 Å)"}, "lowest_mixture_of_other_formulas": [{"formula": "BaCl2", "space_group": "Pnma", "share_of_atoms": 0.714, "formation_energy_eV_per_atom": -3.03, "structure_is_from": "the Materials Project"}, {"formula": "BaBrCl", "space_group": "Pnma", "share_of_atoms": 0.286, "formation_energy_eV_per_atom": -2.83, "structure_is_from": "the Materials Project"}], "energy_above_that_mixture_meV_per_atom": 28}, "structure": {"cell": {"a": 12.467, "c": 4.704}, "sites": [["Ba", "1a", 0, 0, 0], ["Ba", "3j", 0.4161, 0.1241, 0], ["Ba", "3k", 0.1272, 0.7118, 0.5], ["Br", "1c", "1/3", "2/3", 0], ["Br", "1f", "2/3", "1/3", 0.5], ["Cl", "3j", 0.1165, 0.2785, 0], ["Cl", "3j", 0.4335, 0.3753, 0], ["Cl", "3k", 0.0487, 0.437, 0.5], ["Cl", "3k", 0.2217, 0.127, 0.5]], "relaxed_in": "r²SCAN+rVV10", "before_relaxation": {"source": "a calculated one from the Alexandria database", "space_group": "P-6", "cell": {"a": 12.662, "c": 4.835}, "sites": [["Ba", "1a", 0, 0, 0], ["Ba", "3j", 0.4181, 0.1217, 0], ["Ba", "3k", 0.1236, 0.7135, 0.5], ["Br", "1c", "1/3", "2/3", 0], ["Br", "1f", "2/3", "1/3", 0.5], ["Cl", "3j", 0.1156, 0.2788, 0], ["Cl", "3j", 0.4316, 0.3717, 0], ["Cl", "3k", 0.0491, 0.439, 0.5], ["Cl", "3k", 0.22, 0.1261, 0.5]]}}, "notes_on_the_results": {"notes": ["Through its 9 Cl, Ba1 shares faces with 5 Ba, edges with 6 Ba, and corners with 6 Ba. Through its 2 Br and 7 Cl, Ba2 shares faces with 5 Ba, edges with 6 Ba, and corners with 6 Ba. Through its 2 Br and 7 Cl, Ba3 shares faces with 4 Ba, edges with 8 Ba, and corners with 4 Ba.", "The relaxed crystal is itself among the listed phases, one from Alexandria.", "No moments survive from a start with parallel spins.", "The band gap is direct, at Γ."], "on_the_method": {"known_error": "On compounds with a large volume per atom in our tests, it missed measured formation enthalpies by 0.06 eV per atom and volumes by 1.7% on average. Its competing phases and elements may have used any of our builds. Put on one zero, their energies agreed within 0.13 meV per atom in nine of ten, but about one magnetic run in fifty ended in another state."}}, "run_times": {"relaxation_and_ground_state": ["The learned potential PET-MAD, first guess at the structure, which DFT may not use (21 atoms): 14 s on 4 vCPUs (AMD EPYC).", "r²SCAN+rVV10 single point (21 atoms, 20 k-points, spin-polarised): 73 s on 4 vCPUs (Intel Xeon).", "r²SCAN+rVV10 single point (21 atoms, 72 k-points): 7 s on 16 vCPUs (AMD EPYC).", "r²SCAN+rVV10 relaxation (21 atoms, 20 k-points, 5 steps): 9 s on 16 vCPUs (AMD EPYC).", "r²SCAN+rVV10 single point with band energies (21 atoms, 20 k-points, bands at 40 k-points): 11 s on 16 vCPUs (AMD EPYC).", "r²SCAN+rVV10 single point with band energies (21 atoms, 20 k-points, bands at 3 k-points): 36 s on 4 vCPUs (Intel Xeon).", "Together these used 15 vCPU-minutes."]}}